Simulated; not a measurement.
{"formula": "Cs2AgPmCl6", "space_group": "Fm-3m", "property": "relaxed structure and formation energy", "method": {"name": "r²SCAN+rVV10", "program": "our DFT code"}, "notes": ["A learned potential took the relaxation's first steps, and DFT finished it. No distortion of lower symmetry was looked for, except any that an order of spins or orbitals brings, so the crystal may be unstable against one.", "The hull is built from a list of measured and predicted phases of these elements, in the same method. Most of those were relaxed by a learned potential and then loosely by DFT, which in a few left the potential's cell as it was.", "The density takes Pm's mass number as 145.", "The formation energy is relative to bcc Cs, fcc Ag, double hcp Pm and Cl₂ molecules.", "Our list of phases has no other structure of this formula, so none was compared.", "Pm is calculated as trivalent, with its 4f electrons held in the core, so their moment and levels are left out. Its PAW file is pslibrary's, regenerated with an added f projector that was set by agreement with VASP.", "Holding 4f in the core leaves false steps in formation energy from one lanthanide to the next. The energy above the hull mostly cancels these steps. A frozen 4f shell overstates the lanthanides' contraction. In our r²SCAN tests against measured cells, insulators' volumes were typically 2% too large with Pr or Nd and 1 to 2% too small with Dy to Tm, against 0.5% too large with Y, La or Lu.", "Promethium has no stable isotope, so this crystal is radioactive.", "r²SCAN+rVV10 puts Cu's and Ag's filled d levels too high, so such a compound's gap is typically 1 to 2 eV too narrow, and can close."], "structure": {"cell": {"a": 10.763}, "sites": [["Cs", "8c", 0.25, 0.25, 0.25], ["Ag", "4a", 0, 0, 0], ["Pm", "4b", 0.5, 0.5, 0.5], ["Cl", "24e", 0.25, 0, 0]], "relaxed_in": "r²SCAN+rVV10", "before_relaxation": {"source": "a guess, made by putting other elements into another crystal's structure, and relaxing or resizing it with learned potentials", "space_group": "Fm-3m", "cell": {"a": 10.913}, "sites": [["Cs", "8c", 0.25, 0.25, 0.25], ["Ag", "4a", 0, 0, 0], ["Pm", "4b", 0.5, 0.5, 0.5], ["Cl", "24e", 0.253, 0, 0]]}}, "values": {"formation_energy_eV_per_atom": -2.207, "energy_above_hull_meV_per_atom": 0, "band_gap_eV": 4.22, "gap_is_direct": false, "least_direct_gap_eV": 4.29, "density_g_per_cm3": 3.9, "volume_Å3_per_atom": 31.17, "magnetic_order_without_4f_moments": "none", "dimensions_of_bonding": 3, "is_polar": false, "nearest_neighbours_Å": {"Ag–Cl": 2.69, "Pm–Cl": 2.69, "Cs–Cl": 3.81}, "neighbours": {"Cs": "12 Cl at 3.81 Å [CsCl₁₂ cuboctahedron]", "Ag": "6 Cl at 2.69 Å [AgCl₆ octahedron]", "Pm": "6 Cl at 2.69 Å [PmCl₆ octahedron]", "Cl": "1 Ag at 2.69 Å, 1 Pm at 2.69 Å and 4 Cs at 3.81 Å"}, "lowest_mixture_of_other_formulas": [{"formula": "Cs3PmCl6", "space_group": "C2/c", "share_of_atoms": 0.667, "formation_energy_eV_per_atom": -2.545, "structure_is_by_analogy": true}, {"formula": "AgCl", "space_group": "Fm-3m", "share_of_atoms": 0.2, "formation_energy_eV_per_atom": -0.673, "structure_is_from": "the Materials Project"}, {"formula": "PmCl3", "space_group": "P6_3/m", "share_of_atoms": 0.133, "formation_energy_eV_per_atom": -2.756, "structure_is_by_analogy": true}], "energy_above_that_mixture_meV_per_atom": -8}, "notes_on_the_results": {"notes": ["Through its 6 Cl, Ag shares corners with 6 Pm. Through its 6 Cl, Pm shares corners with 6 Ag. That count leaves out Cs.", "The relaxed crystal is itself among the listed phases, one built by analogy with a form of Cs₂AgNdCl₆.", "No moments survive from a start with parallel spins.", "The band gap is indirect, from L to Γ. The least direct gap lies at L."], "on_the_method": {"known_error": "On compounds with a large volume per atom in our tests, it missed measured formation enthalpies by 0.06 eV per atom and volumes by 1.7% on average. Its competing phases and elements may have used any of our builds. Put on one zero, their energies agreed within 0.13 meV per atom in nine of ten, but about one magnetic run in fifty ended in another state."}}, "run_times": {"relaxation_and_ground_state": ["The learned potential PET-OMat, first guess at the structure, which DFT may not use (10 atoms): 8 s on 4 vCPUs (AMD EPYC).", "Our DFT code, r²SCAN+rVV10 single point, 2 runs (10 atoms): 8 s (3×3×3 k-mesh, spin-polarised) and 8 s (5×5×5 k-mesh) on 4 vCPUs (Intel Xeon).", "Our DFT code, r²SCAN+rVV10 relaxation (10 atoms, 3×3×3 k-mesh, 5 steps): 9 s on 4 vCPUs (Intel Xeon).", "Our DFT code, r²SCAN+rVV10 single point with band energies, 2 runs (10 atoms, 3×3×3 k-mesh): 9 s (bands at 5 k-points) and 11 s (bands at 21 k-points) on 4 vCPUs (Intel Xeon).", "Together these used 3.5 vCPU-minutes."]}}